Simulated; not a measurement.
{"reaction": "[Ge(OH)₅]⁻ + C₃H₆O₃ ⇌ [Ge(C₃H₄O₃)(OH)₃]⁻ + 2 H₂O", "what": "Exchange of hydroxide, oxide or water for C₃H₆O₃, to give Ge(IV) with 1 × L-lactate, at a net charge of −1", "ligand": {"name": "L-lactate", "as_a_neutral_molecule": "C₃H₆O₃", "SMILES_without_its_movable_protons,_and_with_its_donors_numbered": "[O-:1][C@@H](C)C([O-:2])=[O:3]"}, "about": "An equilibrium in water at 25 °C and infinite dilution, of the sort that decides what wet etches, cleans and polishes dissolve and keep in solution. A complex here has one central atom, and is given in its lowest form found, with whatever number of bound waters that has. Ions and ligands are crossed to fill series, so many of these species would really precipitate, polymerise or react further, or form too slowly to be seen, and none of that is considered.", "series": ["Exchange of hydroxide, oxide or water for C₃H₆O₃, to give M(IV) with 1 × L-lactate, at a net charge of −1", "Exchange of hydroxide, oxide or water for L, with a charge of 0, to give Ge(IV) with 1 × L, at a net charge of −1", "Exchange of hydroxide, oxide or water for C₃H₆O₃, to give Ge(IV) with n × L-lactate, at a net charge of −1", "Exchange of hydroxide, oxide or water for C₃H₆O₃, to give Ge(IV) with 1 × L-lactate, at a net charge of q"], "method": {"solvent": "There are two models of the water, both inside a continuum. The fuller one gives each solute 12 explicit outer waters, beyond any that are bound to its centre. The other has no outer waters. The continuum has no hydrogen bonds, and hydrates small or highly charged ions too weakly, so without outer waters a reaction that neutralises charge is often too favourable by many powers of ten.", "structures": "The learned potential OrbMol-v2, with a cheap continuum and corrections from DFT, searched the number of bound waters, the donors, the protons' places, the shape and the conformation. The lowest forms were then relaxed in B3LYP-D4 by PySCF, in C-PCM water with SMD's radii, with def2-SVP on H to F, def2-TZVP on heavier atoms (less the main groups' f functions), and diffuse functions on N, chalcogens and halogens. They were ranked by their free energy in ωB97M-V, the main method, less 8 kJ/mol for each bound water, which is our estimate of its gain from outer waters. The lowest was given outer waters, as were any close second and any likely form with one or two more bound waters, which may last only among outer ones. The lowest of those was then taken, by that method and the potential's vibrations, or by DFT's own where those were in doubt. It's used in every method. The model with no outer waters uses the form from which that cluster was begun, which needn't be its own lowest. Except under its clusters, a species is described below as it is with no outer waters.", "outer_waters": "The learned potential searched about 250 arrangements of the outer waters on that form, and B3LYP-D4 relaxed the whole of the likeliest cluster in which the solute keeps its protons and ligands. Its vibrations are from one-sided differences of DFT's forces, less the potential's estimate of their anharmonic error. A solute X has the chemical potential of X(H₂O)₁₂, less that of (H₂O)₁₂ at a twelfth of the liquid's concentration. One minimum so stands for the liquid's many arrangements. Bound waters may come off as it relaxes, which leaves more than 12 outer ones, and those further ones are subtracted at water's own chemical potential. The solute's conformation isn't searched again among the waters, so it may keep an inner hydrogen bond that they would really open. A free ligand, or an ion with only water's ligands, usually has the mean of two or three independent searches. Any CCSD(T) value with outer waters is ωB97M-V's, plus what CCSD(T) changes in the reaction without them, in which each proton is for this counted as H₃O⁺ less H₂O. There is none if a species has another form among the waters.", "free_energies": "All methods share the terms for nuclear motion: a rigid rotor with B3LYP-D4's unscaled harmonic vibrations, from differences of its forces, with Grimme's free-rotor entropy for modes under about 100 cm⁻¹. Small imaginary wavenumbers, which waters' nearly free turns often give, count as real. The terms include the spin's multiplicity and the symmetry number, which for a complex and its clusters is that of its donors on the nearest ideal polyhedron, halved if it's chiral and its ligand isn't. A linear complex has the whole molecule's, if that is larger. Other forms, conformers and orbital degeneracy aren't counted. Solutes are at 1 mol/L, and water is the pure liquid.", "energies": "Final energies are single points by PySCF, in the def2-TZVPD basis with density fitting, in SMD's continuum of water at 25 °C, with SMD18's radii for Br and I and at least 2 Å for each metal. Elements past Kr have def2's scalar-relativistic core potentials, and there is no other relativity, no spin–orbit coupling and no counterpoise correction. The second continuum is C-PCM, with 1.2 times the van der Waals radii (1.32 Å for H, and at least 2.4 Å for metals) and no surface tensions. The values in a vacuum are on the same structures. There most ions with two or more negative charges don't bind their last electrons, which only the basis holds in. CCSD(T) is a composite estimate of its basis limit in a vacuum, with ωB97M-V's solvation energy added: Hartree–Fock in quadruple zeta, MP2's correlation extrapolated from triple and quadruple zeta (both by PySCF), and Psi4's DLPNO-CCSD(T) less its local MP2 in triple zeta, with its normal cut-offs, but for a tight one on pairs and looser ones on triples. The bases are jun-cc-pV(n+d)Z for H, B to F and Al to Cl, cc-pwCVnZ for the d block, and aug-cc-pwCVnZ less its highest diffuse shell for the heavier p block, with core potentials from Cu on. The d block's outer cores and the heavier p block's d shells are correlated, and other cores are frozen. On 14 small reactions of ours, the local approximation was 0.014 eV (0.6% of their mean size) from canonical CCSD(T) on average, and at most 0.04 eV (3%), and bound every complex a little too weakly.", "water": "With outer waters, a water molecule's chemical potential is the step from (H₂O)₁₂ to (H₂O)₁₃, by the means of about 16 searches of each. Without them, it's that of one molecule in the continuum, at 55.34 mol/L.", "properties": "Charges, spins and Wiberg's bond orders are of ωB97M-V's orbitals in SMD, in intrinsic atomic orbitals that are built on the free atoms' Hartree–Fock orbitals. The frontier levels are that calculation's too, where the lowest empty one is often a diffuse state, and the dipole is about the centre of mass.", "tests": "Of 464 species that were searched again with twice the starts, 13 came out over 14 kJ/mol lower with outer waters, which is 2.5 powers of ten in a constant, and 13 as much higher. The largest fall was 25 kJ/mol. Of 925 searches of outer waters on ions that had several, 1 ended over 25 kJ/mol above their middle one, or the lower of two. Such a stray is left out, but wouldn't be noticed in a complex with a ligand, which nearly always has only one. In 189 reactions with no outer waters, ωB97M-V/def2-QZVPPD was 2.9 kJ/mol from the main method on average (4.2% of their free energies' mean size). In 189 reactions with no outer waters, ωB97M-V by Psi4 was 0.9 kJ/mol from the main method on average (1.3% of their free energies' mean size).", "runs": "The runs below include those on rival forms, whose warnings needn't apply to the forms that are used."}, "results": [{"model": "with 12 outer waters", "equation": "[Ge(OH)₅]⁻ + C₃H₆O₃ ⇌ [Ge(C₃H₄O₃)(OH)₃]⁻ + 2 H₂O", "known_error": "We found too few measured constants of this sort to check it. As a rough guide, this is the check of our binding constants. Against 553 binding constants that were measured, or follow from measured constants, ωB97M-V's values with 12 outer waters were 2.5 powers of ten off on average (50% of their mean size), with a mean error of +1.8.", "scatter": "Independent searches of one solute's outer waters scatter by about 6 kJ/mol, which here is a standard deviation of about 1.3 in the value.", "log₁₀ K of exchange": {"ωB97M-V": 8.8, "PBE0-D3(BJ)": 10.4, "r²SCAN-D4": 8.3, "CCSD(T)": 9.5}, "agreement": "The 4 methods agree in sign, and span 2.1, or 24% of ωB97M-V's value. They share the structures and the model of the water, whose errors aren't in that spread."}, {"model": "with no outer waters", "equation": "[Ge(OH)₅]⁻ + C₃H₆O₃ ⇌ [Ge(C₃H₄O₃)(OH)₃]⁻ + 2 H₂O", "known_error": "We found too few measured constants of this sort to check it. As a rough guide, this is the check of our binding constants. Against 553 binding constants that were measured, or follow from measured constants, ωB97M-V's values with no outer waters were 9.3 powers of ten off on average (185% of their mean size), with a mean error of +9.3.", "log₁₀ K of exchange": {"ωB97M-V": 11.6, "PBE0-D3(BJ)": 11.8, "r²SCAN-D4": 11.1, "LC-ωPBE-D3(BJ)": 12.3, "CCSD(T)": 12.3}, "agreement": "The 5 methods agree in sign, and span 1.2, or 10% of ωB97M-V's value. They share the structures and the model of the water, whose errors aren't in that spread.", "in_another_continuum": {"ωB97M-V in C-PCM": 12.6}}], "free_energy's_parts_kJ_per_mol": {"ωB97M-V energy in a vacuum": -80.9, "ωB97M-V SMD solvation": 33.0, "B3LYP-D4 nuclear motion, with spin and symmetry": -18.1, "total with no outer waters": -66.0, "ωB97M-V change to the model with outer waters": 15.9, "total with 12 outer waters": -50.1}, "species": [{"species": "[Ge(OH)₅]⁻", "spin": "singlet", "coordination_number": 5, "shape": "trigonal bipyramidal", "bonds_to_the_centre": [{"donor": "OH", "B3LYP-D4_lengths_Å": [1.829, 1.829, 1.833, 1.875, 1.911], "ωB97M-V_bond_orders": [0.68, 0.67, 0.67, 0.6, 0.57]}], "ωB97M-V_charges_e": {"Ge": 1.7, "OH, on average": -0.54}, "most_positive_proton": {"on": "O", "ωB97M-V_charge_e": 0.395, "B3LYP-D4_bond_length_Å": 0.97}, "ωB97M-V_levels_eV": {"highest filled": -10.426, "lowest empty": 0.683}, "ωB97M-V_dipole_D": 5.75, "ωB97M-V_SMD_solvation_energy_kJ_per_mol": -310.9, "CCSD_T1_diagnostic": 0.0137, "B3LYP-D4_zero_point_energy_kJ_per_mol": 178.2, "B3LYP-D4_symmetric_stretch_of_the_bonds_to_the_centre_cm⁻¹": 607, "symmetry_number": 6, "searched": {"relaxations by the learned potential": 264, "constitutions ranked by DFT": 7, "forms that DFT began to relax": 7}, "other_forms": [{"form": "[GeO(OH)₃]⁻", "spin": "singlet", "shape": "tetrahedral", "donors": {"OH": 3, "O": 1}, "free_energy_above_it_with_no_outer_waters_kJ_per_mol": {"ωB97M-V": 12.7, "PBE0-D3(BJ)": 8.2, "r²SCAN-D4": 15.8, "LC-ωPBE-D3(BJ)": 8.3}}], "its_clusters_with_outer_waters": [{"hydrogen_bonds_given_to_the_outer_waters": 5, "hydrogen_bonds_taken_from_them": 7, "ωB97M-V_charge_on_them_e": -0.33, "B3LYP-D4_bonds_to_the_centre_Å": {"OH": [1.814, 1.826, 1.83, 1.887, 1.918]}, "ωB97M-V_chemical_potential_less_that_with_no_outer_waters_kJ_per_mol": -2.9}, {"hydrogen_bonds_given_to_the_outer_waters": 3, "hydrogen_bonds_taken_from_them": 6, "ωB97M-V_charge_on_them_e": -0.33, "B3LYP-D4_bonds_to_the_centre_Å": {"OH": [1.812, 1.829, 1.837, 1.879, 1.902]}, "ωB97M-V_chemical_potential_less_that_with_no_outer_waters_kJ_per_mol": -7.5}, {"hydrogen_bonds_given_to_the_outer_waters": 5, "hydrogen_bonds_taken_from_them": 6, "ωB97M-V_charge_on_them_e": -0.28, "B3LYP-D4_bonds_to_the_centre_Å": {"OH": [1.824, 1.827, 1.827, 1.871, 1.932]}, "ωB97M-V_chemical_potential_less_that_with_no_outer_waters_kJ_per_mol": 8.0}]}, {"species": "C₃H₆O₃", "spin": "singlet", "the_ligands'_movable_protons_are_on": {"alcohol O": 1, "carboxyl O": 1}, "most_positive_proton": {"on": "O", "ωB97M-V_charge_e": 0.423, "B3LYP-D4_bond_length_Å": 0.983}, "ωB97M-V_most_negative_donor's_charge_e": -0.63, "ωB97M-V_levels_eV": {"highest filled": -10.341, "lowest empty": 0.957}, "ωB97M-V_dipole_D": 5.71, "ωB97M-V_SMD_solvation_energy_kJ_per_mol": -52.0, "CCSD_T1_diagnostic": 0.0137, "B3LYP-D4_zero_point_energy_kJ_per_mol": 247.4, "symmetry_number": 1, "searched": {"relaxations by the learned potential": 132, "constitutions ranked by DFT": 1, "forms that DFT began to relax": 4}, "its_clusters_with_outer_waters": [{"hydrogen_bonds_given_to_the_outer_waters": 2, "hydrogen_bonds_taken_from_them": 3, "ωB97M-V_charge_on_them_e": 0.04, "ωB97M-V_chemical_potential_less_that_with_no_outer_waters_kJ_per_mol": 10.1}, {"hydrogen_bonds_given_to_the_outer_waters": 2, "hydrogen_bonds_taken_from_them": 3, "ωB97M-V_charge_on_them_e": 0.05, "ωB97M-V_chemical_potential_less_that_with_no_outer_waters_kJ_per_mol": 19.7}, {"hydrogen_bonds_given_to_the_outer_waters": 2, "hydrogen_bonds_taken_from_them": 3, "ωB97M-V_charge_on_them_e": 0.04, "ωB97M-V_chemical_potential_less_that_with_no_outer_waters_kJ_per_mol": 4.3}]}, {"species": "[Ge(C₃H₄O₃)(OH)₃]⁻", "spin": "singlet", "coordination_number": 5, "shape": "trigonal bipyramidal", "opposite_each_other": ["OH and carboxyl O of C₃H₄O₃"], "bonds_to_the_centre": [{"donor": "alcohol O of C₃H₄O₃", "B3LYP-D4_lengths_Å": [1.821], "ωB97M-V_bond_orders": [0.67]}, {"donor": "carboxyl O of C₃H₄O₃", "B3LYP-D4_lengths_Å": [2.025], "ωB97M-V_bond_orders": [0.4]}, {"donor": "OH", "B3LYP-D4_lengths_Å": [1.804, 1.81, 1.84], "ωB97M-V_bond_orders": [0.72, 0.7, 0.65]}], "ωB97M-V_charges_e": {"Ge": 1.71, "C₃H₄O₃": -1.19, "OH, on average": -0.51}, "most_positive_proton": {"on": "O", "ωB97M-V_charge_e": 0.404, "B3LYP-D4_bond_length_Å": 0.969}, "ωB97M-V_levels_eV": {"highest filled": -9.898, "lowest empty": 0.762}, "ωB97M-V_dipole_D": 5.09, "ωB97M-V_SMD_solvation_energy_kJ_per_mol": -268.3, "CCSD_T1_diagnostic": 0.0144, "B3LYP-D4_zero_point_energy_kJ_per_mol": 299.2, "symmetry_number": 1, "searched": {"relaxations by the learned potential": 176, "constitutions ranked by DFT": 18, "forms that DFT began to relax": 8}, "B3LYP-D4_harmonic_wavenumbers_cm⁻¹": "46 76 119 139 221 235 238 250 264 273 286 292 329 341 372 429 565 596 621 642 657 686 775 870 890 936 944 955 1060 1114 1134 1304 1330 1366 1388 1439 1445 1672 3036 3037 3126 3137 3786 3800 3805", "B3LYP-D4_atoms_Å": "Ge 0.000 0.000 0.000; O 1.137 -1.359 0.419; C 1.107 -2.526 -0.386; C 0.626 -3.733 0.418; C 0.220 -2.289 -1.613; O -0.398 -1.155 -1.615; O 0.119 -3.135 -2.508; H 2.126 -2.718 -0.767; H -0.405 -3.576 0.770; H 0.658 -4.644 -0.196; H 1.279 -3.878 1.292; O 0.422 1.337 -1.135; O 0.514 1.025 1.438; O -1.752 -0.194 0.412; H 0.265 1.060 -2.051; H 0.549 0.493 2.247; H -1.956 0.336 1.199", "its_clusters_with_outer_waters": [{"hydrogen_bonds_given_to_the_outer_waters": 3, "hydrogen_bonds_taken_from_them": 7, "ωB97M-V_charge_on_them_e": -0.31, "B3LYP-D4_bonds_to_the_centre_Å": {"alcohol O of C₃H₄O₃": [1.823], "carboxyl O of C₃H₄O₃": [2.027], "OH": [1.786, 1.807, 1.861]}, "ωB97M-V_chemical_potential_less_that_with_no_outer_waters_kJ_per_mol": 8.4}], "the_first_cluster's_B3LYP-D4_atoms_Å": "Ge 0.000 0.000 0.000; O 0.785 -1.542 0.573; C 0.818 -2.666 -0.291; C 0.031 -3.831 0.304; C 0.269 -2.263 -1.658; O -0.205 -1.066 -1.712; O 0.279 -3.039 -2.622; H 1.869 -2.963 -0.444; H -1.027 -3.555 0.431; H 0.095 -4.713 -0.348; H 0.451 -4.093 1.286; O 0.965 1.235 -0.857; O 0.245 0.782 1.671; O -1.796 0.189 -0.060; H 0.705 1.392 -1.804; H 0.324 0.099 2.368; H -2.089 0.797 0.647; O 1.059 -1.456 3.320; H 1.053 -1.704 2.371; H 1.921 -0.998 3.452; O -1.658 3.735 -2.278; H -1.439 4.009 -1.343; H -1.981 4.533 -2.722; O 0.248 2.014 -3.348; H -0.390 2.697 -3.036; H -0.325 1.303 -3.711; O 1.678 -5.395 -2.579; H 2.189 -5.388 -3.402; H 1.171 -4.545 -2.586; O 2.241 2.348 2.578; H 1.486 1.806 2.222; H 1.865 2.844 3.322; O -0.997 4.386 0.251; H -1.383 3.722 0.866; H -0.026 4.198 0.262; O -1.531 -0.076 -3.977; H -1.059 -0.574 -3.276; H -2.213 0.418 -3.461; O -3.125 1.354 -2.207; H -2.691 2.235 -2.254; H -2.675 0.913 -1.450; O 3.423 0.029 3.577; H 3.715 0.166 4.491; H 3.086 0.908 3.281; O 1.667 3.679 0.122; H 1.989 3.444 1.016; H 1.438 2.796 -0.262; O -1.937 2.341 1.901; H -2.331 2.442 2.780; H -1.095 1.834 2.031; O 3.299 -5.437 -0.334; H 2.740 -5.436 -1.148; H 3.812 -6.256 -0.389"}], "run_times": ["a search by a learned potential (OrbMol-v2, with a cheap continuum), with single points by B3LYP-D4 in C-PCM water in PySCF, 3 runs (3 to 12 atoms): 18 to 78 s each on 8 vCPUs (AMD EPYC, Intel Xeon).", "relaxation of the likeliest forms by B3LYP-D4 in C-PCM water, in PySCF, 3 runs (3 to 12 atoms): 17 to 216 s each on 4 vCPUs (AMD EPYC).", "a search by a learned potential (OrbMol-v2, with a cheap continuum), with single points and forces by B3LYP-D4 in C-PCM water in PySCF, 2 runs (14 to 23 atoms): 85 to 372 s each on 8 vCPUs (Intel Xeon).", "relaxation of the likeliest forms by B3LYP-D4 in C-PCM water, in PySCF, 2 runs (14 to 20 atoms): 85 to 572 s each on 8 vCPUs (AMD EPYC, Intel Xeon).", "vibrations by B3LYP-D4 in C-PCM water, in PySCF, 4 runs (3 to 12 atoms): 5 to 200 s each on 4 vCPUs (AMD EPYC).", "def2-TZVPD single points in PySCF, in four functionals in SMD water, and in ωB97M-V also in C-PCM and a vacuum, 13 runs (3 to 20 atoms): 11 to 632 s each on 4 vCPUs (AMD EPYC, Intel Xeon).", "a search for forms with more bound waters by a learned potential (OrbMol-v2, with a cheap continuum), with single points by B3LYP-D4 in C-PCM water in PySCF, 2 runs (14 to 20 atoms): 29 to 38 s each on 8 vCPUs (AMD EPYC, Intel Xeon).", "a search of outer waters by a learned potential (OrbMol-v2, with a cheap continuum), 7 runs (47 to 53 atoms): 484 to 1,018 s each on 32 vCPUs (AMD EPYC, Intel Xeon).", "relaxation with outer waters by B3LYP-D4 in C-PCM water, in PySCF, 7 runs (47 to 53 atoms): 436 to 1,268 s each on 16 vCPUs (AMD EPYC, Intel Xeon).", "vibrations with outer waters by B3LYP-D4 in C-PCM water, in PySCF, 11 runs (47 to 53 atoms): 1,013 to 2,595 s each on 32 vCPUs (AMD EPYC, Intel Xeon).", "def2-TZVPD single points in PySCF, in three functionals in SMD water, 6 runs (47 to 48 atoms): 666 to 834 s each on 16 vCPUs (AMD EPYC).", "vibrations by B3LYP-D4 in C-PCM water, in PySCF (17 atoms): 269 s on 16 vCPUs (AMD EPYC).", "def2-TZVPD single points in PySCF, in three functionals in SMD water (53 atoms): 704 s on 32 vCPUs (AMD EPYC)."]}